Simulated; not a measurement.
{"formula": "CoSn2F11", "space_group": "Ibam", "property": "electric field gradients and quadrupole couplings", "method": {"name": "r²SCAN+U (U = 2.3 eV on Co)", "program": "dft", "known_error": "In our tests on 74 crystals, none a known magnet or with a U, 83 quadrupole couplings lay typically 10% from the measured ones, but small ones can be far off, and in four salts with nearly degenerate d orbitals Fe's Mössbauer splittings were mostly 1.6 to 3 times too large."}, "notes": ["The gradients are for atoms at rest. Vzz is the tensor's principal value of largest size. A coupling is the size of eQVzz/h, for the isotope's tabulated quadrupole moment Q (Stone, IAEA, INDC(NDS)-0833, 2021). A site's number counts its element's sites in the structure's order.", "Spin–orbit coupling is left out, which can move the gradients at and beside Sn. In our tests it moved some heavy elements' by next to nothing, and Bi's in Bi₂Se₃ by over half.", "The gradients are those of the magnetic state, whose order, uneven filling of the orbitals or slight distortion can give a site a gradient or an asymmetry that the structure's symmetry forbids. Where it makes a site's atoms differ, the largest is given. An NQR line leaves out the hyperfine field of that order, which would split it.", "The remaining notes are on the crystal's structure and ground state.", "In our tests on five chlorides and bromides, the gap in r²SCAN with a U was up to 1.5 eV too narrow. We have tested no fluoride, whose gap may be several eV too narrow.", "r²SCAN+U can choose the wrong magnetic order, or give one to a crystal that really has none."], "caution": "Some of these results are doubtful; see the notes after them.", "values": {"sites": {"Co": {"Vzz_1e21_V_per_m2": 11.8, "asymmetry": 0.75, "Vzz_axis": "along b", "isotope": "59Co", "quadrupole_coupling_size_MHz": 120, "highest_NQR_line_MHz": 24.1}, "Sn": {"Vzz_1e21_V_per_m2": -8.71, "asymmetry": 0.86}, "F1": {"Vzz_1e21_V_per_m2": 17.5, "asymmetry": 0.11}, "F2": {"Vzz_1e21_V_per_m2": 17.8, "asymmetry": 0.06}, "F3": {"Vzz_1e21_V_per_m2": 16.0, "asymmetry": 0.2}, "F4": {"Vzz_1e21_V_per_m2": 15.4, "asymmetry": 0.29}}}, "structure": {"cell": {"a": 7.715, "b": 9.547, "c": 9.968}, "sites": [["Co", "4a", 0, 0, 0.25], ["Sn", "8j", 0.1189, 0.3081, 0], ["F", "4d", 0.5, 0, 0], ["F", "8j", 0.1396, 0.7166, 0], ["F", "16k", 0.079, 0.1322, 0.1287], ["F", "16k", 0.2166, 0.3889, 0.1604]], "relaxed_in": "r²SCAN+U (U = 2.3 eV on Co)", "starting_structure": "a calculated one from the Alexandria database"}, "ground_state": {"method": "r²SCAN+U", "program": "dft", "energy_above_hull_meV_per_atom": 118, "magnetic_order": "antiferromagnetic"}, "notes_on_the_results": {"notes": ["By Löwdin's projections, Co's d orbitals hold 6.66 electrons, and dxy + dx²−y² − (dxz + dyz)/2 − dz² is +0.54, with z along the axis of Vzz. These counts move charge from anions to cations, so they compare only between sites with like neighbours, and to about 0.03 electron. A positive imbalance makes Vzz more positive, but uneven p orbitals, which aren't counted, often outweigh it.", "Where the asymmetry is near 1, Vzz's sign and axis say little.", "The remaining notes are on the crystal's structure and ground state.", "The electrons with a U may settle in several states, and this is the lowest that a search found in this cell."]}, "run_times": {"this_property": ["r²SCAN+U single point with electric field gradients (28 atoms, 96 k-points, spin-polarised): 33 s on 16 vCPUs (AMD EPYC).", "r²SCAN+U single point (28 atoms, 96 k-points, spin-polarised): 72 s on 16 vCPUs (AMD EPYC).", "Together these used 28 vCPU-minutes."]}}